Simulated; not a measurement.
{"formula": "Hf3Co6P5", "space_group": "Pmmn", "property": "electric field gradients and quadrupole couplings", "method": {"name": "r²SCAN", "program": "dft", "known_error": "In our tests on 74 crystals, none a known magnet or with a U, 83 quadrupole couplings lay typically 10% from the measured ones, but small ones can be far off, and in four salts with nearly degenerate d orbitals Fe's Mössbauer splittings were mostly 1.6 to 3 times too large."}, "notes": ["The gradients are for atoms at rest. Vzz is the tensor's principal value of largest size. A coupling is the size of eQVzz/h, for the isotope's tabulated quadrupole moment Q (Stone, IAEA, INDC(NDS)-0833, 2021). A site's number counts its element's sites in the structure's order.", "Spin–orbit coupling is left out, which can move the gradients at and beside Hf. In our tests it moved some heavy elements' by next to nothing, and Bi's in Bi₂Se₃ by over half.", "The gradients are those of the magnetic state, whose order, uneven filling of the orbitals or slight distortion can give a site a gradient or an asymmetry that the structure's symmetry forbids. Where it makes a site's atoms differ, the largest is given. An NQR line leaves out the hyperfine field of that order, which would split it.", "The remaining notes are on the crystal's structure and ground state.", "r²SCAN puts the magnetic metals Cr, Fe and Co too low in energy beside many of their compounds, so one that has been made can seem unstable, most of all where that element is among its competing phases.", "r²SCAN can give a metal moments that are too large, or that the real one lacks, and can choose the wrong order."], "caution": "Some of these results are doubtful; see the notes after them.", "values": {"sites": {"Hf1": {"Vzz_1e21_V_per_m2": -15.3, "asymmetry": 0.89, "isotope": "177Hf", "quadrupole_coupling_size_MHz": 1248, "highest_NQR_line_MHz": 245}, "Hf2": {"Vzz_1e21_V_per_m2": -8.34, "asymmetry": 0.58, "isotope": "177Hf", "quadrupole_coupling_size_MHz": 680, "highest_NQR_line_MHz": 141}, "Co1": {"Vzz_1e21_V_per_m2": -3.52, "asymmetry": 0.39, "Vzz_axis": "along c", "isotope": "59Co", "quadrupole_coupling_size_MHz": 35.8, "highest_NQR_line_MHz": 7.55}, "Co2": {"Vzz_1e21_V_per_m2": -1.75, "asymmetry": 0.08, "Vzz_axis": "along a", "isotope": "59Co", "quadrupole_coupling_size_MHz": 17.8, "highest_NQR_line_MHz": 3.81}, "Co3": {"Vzz_1e21_V_per_m2": 0.93, "asymmetry": 0.89, "Vzz_axis": "at 79° to its shortest bond (to P)", "isotope": "59Co", "quadrupole_coupling_size_MHz": 9.42, "highest_NQR_line_MHz": 1.85}, "Co4": {"Vzz_1e21_V_per_m2": -2.24, "asymmetry": 0.56, "Vzz_axis": "along a", "isotope": "59Co", "quadrupole_coupling_size_MHz": 22.8, "highest_NQR_line_MHz": 4.73}, "P1": {"Vzz_1e21_V_per_m2": -0.06, "asymmetry": 0.49}, "P2": {"Vzz_1e21_V_per_m2": -2.41, "asymmetry": 0.69}, "P3": {"Vzz_1e21_V_per_m2": 1.69, "asymmetry": 0.07}}}, "structure": {"origin_choice": 2, "cell": {"a": 3.583, "b": 11.179, "c": 8.841}, "sites": [["Hf", "2a", 0.25, 0.25, 0.24], ["Hf", "4e", 0.25, 0.5948, 0.2578], ["Co", "2b", 0.25, 0.75, 0.0184], ["Co", "2b", 0.25, 0.75, 0.5221], ["Co", "4e", 0.25, 0.0815, 0.4901], ["Co", "4e", 0.25, 0.5551, 0.9036], ["P", "2a", 0.25, 0.25, 0.6264], ["P", "4e", 0.25, 0.1317, 0.9703], ["P", "4e", 0.25, 0.5772, 0.6549]], "relaxed_in": "r²SCAN", "starting_structure": "a calculated one from the Alexandria database"}, "ground_state": {"method": "r²SCAN", "program": "dft", "energy_above_hull_meV_per_atom": 36, "magnetic_order": "ferrimagnetic", "kind_of_order_is_decided_in_this_method": false}, "notes_on_the_results": {"notes": ["By Löwdin's projections, Co1's d orbitals hold 8.01 electrons, and dxy + dx²−y² − (dxz + dyz)/2 − dz² is −0.24, with z along the axis of Vzz; Co2's d orbitals hold 8.00 electrons, and dxy + dx²−y² − (dxz + dyz)/2 − dz² is −0.02, with z along the axis of Vzz; Co4's d orbitals hold 8.01 electrons, and dxy + dx²−y² − (dxz + dyz)/2 − dz² is −0.17, with z along the axis of Vzz. These counts move charge from anions to cations, so they compare only between sites with like neighbours, and to about 0.03 electron. A positive imbalance makes Vzz more positive, but uneven p orbitals, which aren't counted, often outweigh it.", "At Hf1, Hf2, P1, P2 and P3, a coarser mesh of k-points may change the gradient by up to a quarter, or by 0.04 × 10²¹ V/m² where it is small.", "Where the asymmetry is near 1, Vzz's sign and axis say little.", "The remaining notes are on the crystal's structure and ground state.", "The magnetic order is undecided, since the lowest states are too close to rank with confidence."]}, "run_times": {"this_property": ["r²SCAN single point with electric field gradients, 2 runs (28 atoms, spin-polarised): 2.6 min (162 k-points) and 4.2 min (280 k-points) on 16 vCPUs (Intel Xeon).", "r²SCAN single point (28 atoms, 240 k-points, spin-polarised): 5.2 min on 16 vCPUs (Intel Xeon).", "Together these used 3.2 vCPU-hours."]}}